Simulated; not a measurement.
{"formula": "RbSn2Br5", "space_group": "I4/mcm", "property": "dielectric response", "method": {"name": "r²SCAN perturbation theory for the field, and r²SCAN+rVV10 finite displacements for the vibrations, at 0 K", "program": "dft", "known_error": "In our tests against measurements, in r²SCAN, electronic permittivities of main-group and closed-shell compounds were typically 4% too high (65 crystals)."}, "notes": ["The indices and the reflectance, at normal incidence, hold well below the gap and above the vibrations, and the polarisability is by Clausius and Mossotti's relation. A single permittivity is a mean over directions, and the single index and the reflectance follow from the mean electronic permittivity. The principal indices are listed lowest first, and the birefringence is their spread.", "Tensors have x along a and y in the plane of a and b, and a Born tensor is that of the atom at its site's listed position, with a row for each direction of the field. An element's sites are numbered in the structure's order.", "The listed frequencies are harmonic, at Γ and transverse, with each degenerate set given once, and a negative one is imaginary. Stability away from Γ wasn't calculated.", "The values leave out spin–orbit coupling.", "The remaining notes are on the crystal's structure and ground state.", "The gap of a halide in r²SCAN+rVV10 is typically 25 to 35% too narrow, by our tests."], "caution": "Some of these results are doubtful; see the notes after them.", "structure": {"cell": {"a": 8.355, "c": 14.604}, "sites": [["Rb", "4a", 0, 0, 0.25], ["Sn", "8h", 0.1777, 0.6777, 0], ["Br", "4c", 0, 0, 0], ["Br", "16l", 0.1605, 0.6605, 0.364]], "relaxed_in": "r²SCAN+rVV10", "starting_structure": "a calculated one from the Materials Project"}, "values": {"static_permittivity": null, "electronic_permittivity": 4.65, "ionic_permittivity": null, "refractive_index": 2.16, "principal_refractive_indices": [1.955, 2.251, 2.251], "birefringence": 0.296, "reflectance_below_the_gap": 0.134, "electronic_polarisability_Å3_per_formula_unit": 33.4, "static_permittivity_tensor": null, "electronic_permittivity_tensor": [[5.07, 0, 0], [0, 5.07, 0], [0, 0, 3.82]], "born_charges_e": [{"site": "Rb", "mean": 1.34, "tensor": [[1.21, 0, 0], [0, 1.21, 0], [0, 0, 1.62]]}, {"site": "Sn", "mean": 3.38, "tensor": [[3.98, -0.23, 0], [-0.23, 3.98, 0], [0, 0, 2.19]]}, {"site": "Br1", "mean": -2.17, "tensor": [[-3.02, 0.36, 0], [-0.36, -3.02, 0], [0, 0, -0.49]]}, {"site": "Br2", "mean": -1.48, "tensor": [[-1.54, -0.22, -0.29], [-0.22, -1.54, -0.29], [-0.19, -0.19, -1.38]]}], "infrared_active_frequencies_cm-1": [-13, 44, 71, 73, 75, 77, 88, 98, 121, 152, 165], "permittivity_that_each_adds": null, "other_optical_frequencies_cm-1": [40, 41, 45, 47, 52, 54, 55, 58, 76, 77, 77, 81, 84, 84, 84, 87, 105, 113, 132, 143, 149, 179], "highest_polar_longitudinal_frequency_cm-1": 188}, "ground_state": {"method": "r²SCAN+rVV10", "program": "dft", "energy_above_hull_meV_per_atom": 0, "magnetic_order": "none"}, "notes_on_the_results": {"notes": ["The static permittivity is too unsure to count as a result. A polar vibration, at 13i cm⁻¹, is too near zero to tell whether the crystal would distort, since for such a vibration a real frequency under 20 cm⁻¹ can't be told from an imaginary one. From the electrons and the real vibrations alone, the static permittivity would be 8.78 in the plane of a and b and 7.25 along c, with a mean of 8.27. That leaves out a polar vibration that came out imaginary or at zero, so a real crystal's value may be far higher for a field along that vibration's dipole.", "The lowest optical vibration's kinetic energy is 65% Sn and 32% Br, and the highest one's 54% Br and 46% Sn.", "By site, the lowest vibration's kinetic energy is 65% Sn, 19% Br1 and 14% Br2.", "The structure's symmetry forbids piezoelectricity."]}, "run_times": {"this_property": ["r²SCAN+rVV10 finite-difference Γ-point phonons with their ground state (16 atoms, 32 k-points): 50 s on 16 vCPUs (AMD EPYC).", "r²SCAN DFPT permittivity and Born charges with their ground state (16 atoms, 32 k-points, further k-points of its own for the field's response): 12 s on 16 vCPUs (AMD EPYC).", "Together these used 17 vCPU-minutes."]}}